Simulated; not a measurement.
{"formula": "Pd2Sn", "space_group": "P6_3/mmc", "property": "optical response and colour of a metal", "method": {"name": "r²SCAN", "program": "dft", "known_error": "In our tests on 21 metals, its reflectance near 633 nm missed the measured one by 4 percentage points in the median, but by 19 to 28 in copper, TiN and AuAl₂, and in an earlier test by 38 in VN."}, "notes": ["The spectrum is that of independent particles, without local fields or spin–orbit coupling. The free electrons' damping isn't calculated, but taken as 0.1 eV. The transitions between bands are smeared by 0.1 eV, and their lifetimes, which would smooth peaks and dips, are left out.", "A reflectance is a flat surface's at normal incidence, and the colour is that of its mirror reflection in daylight. They and ε are means over polarisations. The film is free-standing and has that mean ε, and the sunlight is AM1.5G. The sphere is far smaller than the wavelength, and a value for a range is a mean over photon energy.", "The lowest plasmon is taken as the first energy at which ε₁ rises through zero with an ε₂ under 2, or under 5 if that zero is sharp. The strongest peak of energy loss can lie far higher. Over 8 eV ε₁ often grazes zero, so the plasmon can be many eV wide, and another zero could have counted. Its energy hasn't been tested against measurement."], "caution": "The crystal's structure or ground state is in some doubt; see the notes after the results.", "structure": {"cell": {"a": 4.525, "c": 5.674}, "sites": [["Pd", "2a", 0, 0, 0], ["Pd", "2c", "1/3", "2/3", 0.25], ["Sn", "2d", "1/3", "2/3", 0.75]], "relaxed_in": "r²SCAN", "starting_structure": "a calculated one from the Alexandria database"}, "values": {"unscreened_plasma_energy_of_free_electrons_eV": 6.46, "least_unscreened_plasma_energy_over_polarisations_eV": 5.23, "polarisation_of_plasmon_and_onset": "across c", "lowest_plasmon_eV": 11.89, "interband_onset_eV": null, "reflectance_percent": {"450 nm": 44, "550 nm": 46, "633 nm": 59, "650 nm": 61}, "permittivity_at_633_nm": {"ε1": -6.5, "ε2": 12}, "interband_ε2": {"0.5 eV": 21, "0.75 eV": 8.2, "1 eV": 6.8, "1.25 eV": 11, "1.5 eV": 19, "2 eV": 11, "3 eV": 9.3, "5 eV": 8.2}, "plasmonic_quality_−ε1/ε2_at_633_nm": 0.54, "colour_CIELAB": {"L*": 76, "a*": 5, "b*": 5, "C*": 7}, "sunlight_absorbed_by_an_opaque_piece_percent": 37, "daylight_through_a_10_nm_film_percent": 37, "width_of_hyperbolic_range_eV": 0.25, "absorption_of_a_small_sphere_in_water_um2_per_um3": {"400 to 700 nm": 24, "700 to 1350 nm": 5.6}, "mean_interband_ε2_from_800_to_2500_nm": 11}, "ground_state": {"method": "r²SCAN", "program": "dft", "energy_above_hull_meV_per_atom": 29, "magnetic_order": "none"}, "notes_on_the_results": {"notes": ["The free electrons' plasma energy is 6.46 eV (7.0 across c and 5.2 along c). The plasmon is given for light polarised across c, where the crystal conducts best. That polarisation's ε₁ first rises through zero at 3.46 eV, but with an ε₂ of 6.1 that is too damped to count as a plasmon. The lowest zero that is sharp, or has little loss, is the plasmon at 11.89 eV.", "Up to 8 eV, the mean ε₂ of the transitions between bands has a local peak of 19 at 1.6 eV. For light polarised across c, the ε₂ of the transitions between bands is already over 1 at 0.3 eV, the lowest energy that is looked at, so no onset is given. A clear window, in which it stays under 1 just above the plasmon, is looked for only where the plasmon lies under 5 eV.", "At 633 nm, depending on the polarisation, it reflects 56% across c and 63% along c, a contrast of 7 points.", "The absorption of a small sphere of it in water has no strong, clear peak between 0.5 and 5 eV, but rises to 49 μm² per μm³ by 5 eV. The sphere's plasmon needs ε₁ near −3.5 and a small ε₂.", "From 1.07 eV to 1.32 eV the crystal is hyperbolic: ε₁ is negative for one polarisation and positive for another, and in both larger in size than ε₂. The loss matters least at 1.16 eV, where ε is −29 + 12i across c and 14 + 8.8i along c. Its lower end is set by the positive ε₁, and just beyond it ε is 5.2 + 5.9i along c. Its upper end is set by the positive ε₁, and just beyond it ε is 24 + 25i along c.", "The remaining notes are on the crystal's structure and ground state.", "The crystal lies 29 meV per atom above another structure of this formula, one from the Materials Project in space group Pnma."]}, "run_times": {"this_property": ["r²SCAN single point with independent-particle optics (6 atoms, 800 k-points, 103 bands, k·p interpolation between the k-points): 1.7 min on 4 vCPUs (Intel Xeon)."]}}